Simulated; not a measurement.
{"formula": "BiZnInS4", "space_group": "Imma", "property": "refractive index and optical absorption", "method": {"name": "r²SCAN by independent particles, moved to HSE06's gap, without excitons, local fields, phonons or spin–orbit coupling", "program": "dft", "known_error": "In our tests on 54 crystals with direct gaps over 1.2 eV, it missed the refractive index measured below the gap by 3% on average, while Abbe numbers were about a quarter too high, and absorption near the edge was often only half the measured."}, "notes": ["If p, d or f levels of Bi form a band edge, spin–orbit coupling mixes them, which can brighten a weak or forbidden transition, though not one that parity forbids.", "The onsets share the error of HSE06's gap. In our tests on 150 semiconductors to which it gave 1 to 4 eV, HSE06 missed the measured gap by 0.3 eV on average, and was up to about 1 eV too narrow in ionic ones."], "caution": "The crystal's structure or ground state is in some doubt; see the notes after the results.", "structure": {"cell": {"a": 7.667, "b": 7.771, "c": 10.941}, "sites": [["Bi", "4c", 0.25, 0.25, 0.25], ["Zn", "4e", 0, 0.25, 0.6277], ["In", "4a", 0, 0, 0], ["S", "8h", 0, 0.0084, 0.7586], ["S", "8i", 0.2382, 0.25, 0.9949]], "relaxed_in": "r²SCAN", "starting_structure": "a calculated one from the Alexandria database"}, "values": {"refractive_index_at_long_wavelengths": 2.81, "electronic_permittivity": 7.87, "refractive_index_at_589_nm": 3.1, "refractive_index_at_589_nm_by_polarisation": {"along a": 3.08, "along b": 3.12, "along c": 3.1}, "birefringence_at_long_wavelengths": 0.044, "birefringence_at_589_nm": 0.04, "abbe_number": null, "onset_of_direct_absorption_at_1_per_μm_eV": 2.47, "onset_above_band_gap_eV": 1.23, "onset_of_direct_absorption_at_10_per_μm_eV": 2.96, "direct_absorption_at_589_nm_per_μm": 0, "efficiency_of_an_ideal_solar_cell_0.5_μm_thick_by_direct_absorption_percent": 5.9}, "ground_state": {"method": "r²SCAN", "program": "dft", "energy_above_hull_meV_per_atom": 71, "magnetic_order": "none"}, "notes_on_the_results": {"notes": ["Every transition is moved up by 0.50 eV, which makes the least direct gap 2.25 eV, as in HSE06. The band gap in HSE06 is 1.24 eV, and without phonons nothing is absorbed between the two.", "The transition across r²SCAN's least direct gap, at Γ, is forbidden or nearly so: its Kane energy 2|p|²/m is under 0.01 eV. The first transition at that point whose mean Kane energy is 1 eV or more lies 0.31 eV higher.", "The polarisations' onsets lie close together: their spread, from where one reaches 1 per μm to where all do, is 0.06 eV.", "Up to 9 eV, the mean ε₂, smoothed by 0.1 eV, has a peak of 15 at 4.5 eV.", "The mean index rises by 0.3455 from 656 to 486 nm, for an Abbe number of 6.1, which doesn't count, since the crystal absorbs at or near those wavelengths.", "Sunlight (AM1.5G) offers 38.1 mA/cm² above the band gap of 1.24 eV, of which a film 500 nm thick on a mirror, with no reflection at its front, absorbs 7.1 by direct transitions. With only the radiative loss of a perfect absorber with that gap, a film's efficiency would be 5.9%. With so indirect a gap a real film also absorbs with a phonon's help, as silicon does, and could be far more efficient.", "The remaining notes are on the crystal's structure and ground state.", "Spin–orbit coupling narrows the gap in r²SCAN little, if at all. In our tests on such compounds of Pb, Bi or Po, that gap was typically 20 to 30% narrower than HSE06's, which may itself be too wide."]}, "run_times": {"this_property": ["HSE06 single point with band energies (14 atoms, 48 k-points, bands at 4 k-points): 31 s on 16 vCPUs (AMD EPYC).", "r²SCAN single point with independent-particle optics, 2 runs (14 atoms, 5×5×5 k-mesh): 27 s (1 k-point for the optics, 24 empty bands) and 11 min (61 empty bands, k·p interpolation between the k-points) on 4 vCPUs (AMD EPYC).", "Together these used 52 vCPU-minutes."]}}